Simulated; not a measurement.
{"fragment": "SiBr3I", "formula": "SiBr3I", "face": "HfSi(210)", "about": "Part of a network of reactions for the thermal atomic layer deposition of HfSi on itself. The slab was cut from the crystal at rev-vdW-DF2's lattice (a = 6.878, b = 3.778, c = 5.234 Å), and is 6.0 Å thick, with its lowest 42% of atoms held and Si outermost. In rev-vdW-DF2 it had the lowest surface energy of 39 endings of 9 low-index faces that aren't polar, each in its smallest cell, at chemical potentials midway between those of the film's equilibria with its two neighbouring solids. In rev-vdW-DF2's tests of this slab with Cl, CO and an adatom, a finer k-mesh than the energies' moved an energy of adsorption by up to 0.004 eV (0.2%), a wider cell (where the site was the same) by 0.009 eV (0.5%), and more held layers by 0.07 eV (4.1%), where the percentages are of those energies' mean size.", "method": "Plane-wave PAW DFT. rev-vdW-DF2 made the structures and vibrations, from starts that learned potentials proposed, and r²SCAN+rVV10, optB88-vdW and RPBE are single points on those structures. optB88-vdW is close kin to rev-vdW-DF2, so their agreement shows little, and RPBE has no dispersion, so it binds large fragments too weakly. A star marks what is adsorbed. Each fragment is alone in its cell on a clean face, where a film that grows is crowded and rough. Energies are electronic, with no zero-point energy unless they say so. The slab is Hf24Si24, with its lowest 20 atoms held, in a cell of 1.07 nm² by 25 Å, with a dipole correction. Its k-mesh is 2×2 shifted for structures and 3×3 for energies, which are extrapolated from a Gaussian smearing of 0.2 eV. Each energy had a search for lower electronic states. rev-vdW-DF2's also tested for a magnet, and the other methods have spin only where it found one. Free molecules and solids were relaxed in rev-vdW-DF2 too, in cells and meshes of their own, and each method has one cutoff for them and the slab. Atoms count as bonded within 1.22 times the sum of their covalent radii plus 0.1 Å, and hollows of different stacking aren't told apart. Wavenumbers are with the slab held still, so by the reduced mass the stretch of a bond to one of its atoms is too low, by up to about half where that atom is much the lighter.", "search": "The learned potential PET-MAD relaxed 112 starts, which were made by bringing the free molecule down onto the face, and as that could put its centre on the slab, 72 more that were docked. It then tried 96 changes to the lowest. Another learned potential relaxed 144 more starts. DFT relaxed 3 of the proposed structures. Its state came from none of those searches' starts, but from a second search or a saddle's descent.", "known_errors": ["Against 9 binding energies of H, O and small molecules on Ru, Rh and Ir, derived from measurements, the mean absolute error was 0.33 eV (29% of the mean size) in rev-vdW-DF2, 0.49 (43%) in r²SCAN+rVV10, 0.33 (29%) in optB88-vdW and 0.29 (25%) in RPBE. In rev-vdW-DF2, all of them were too strong. RPBE's error is mostly that of NH₃ and two alkanes, which it binds too weakly or not at all. In rev-vdW-DF2, 7 differences between them of over 0.2 eV (0.61 on average) were 25% off, and 100% had the right sign. So rev-vdW-DF2 missed our pass mark (0.2 eV and 25%, with differences under 50% off and 85% right in sign). Trends between faces are barely tested. No measured case had a halogen, a precursor or a large ligand, or was on Mo or a compound.", "A random 75 early fragments were searched again, about three times as hard and from another seed. In rev-vdW-DF2 that found a state over 0.1 eV lower (3% of a mean formation energy) in 6 of them, by at most 0.8 eV. The larger ones among them had had about 50 to 65 starts on PET-MAD, where later ones have 112."], "first_starts_that_became_something_else_on_PET-MAD": {"SiBr2I* + Br*": 15, "SiBr3* + I*": 11, "SiBr2* + Br* + I*": 8, "SiBr* + 2 Br* + I*": 4, "others": 2}, "in_rev-vdW-DF2": {"bonded": "Br to 1 Hf (×2); Si to 1 Si; I to 1 Hf", "bonds_to_the_slab_Å": {"Br1–Hf(s)": [2.7], "Si2–Si(s)": [2.82], "Br3–Hf(s)": [2.66], "I5–Hf(s)": [2.83]}, "own_bonds_Å": {"Br1–Si2": 2.59, "Si2–Br3": 2.81, "Si2–Br4": 2.29, "Si2–I5": 3.1}, "bader_charge_e": -1.1, "bader_charges_e": {"Br1": -0.55, "Si2": 1.04, "Br3": -0.55, "Br4": -0.59, "I5": -0.46}, "work_function_eV": {"clean": 4.4, "with_it": 5.24}, "d_band_centre_of_the_bonded_atoms_when_clean_eV": 1.36, "largest_move_of_a_slab_atom_Å": 0.23, "wavenumbers_cm-1": "18 30 36 36 43 50 54 81 88 102 122 132 165 202 360", "poses_and_their_eV_above_it_on_the_structures_mesh": [["Br to 1 Hf (×2); Si to 1 Si; I to 1 Hf", 0.0], ["Br to 1 Hf; I to 1 Hf", 1.42]], "structure_Å": "Br1 0.00 0.00 2.41; Si2 -2.47 0.73 2.62; Br3 -2.15 3.50 2.29; Br4 -2.45 0.89 4.91; I5 -4.94 -1.15 2.56; Hf(s) 0.15 -0.20 -0.28; Si(s) -2.62 -0.18 -0.05; Hf(s) -2.25 4.38 -0.22; Hf(s) -5.02 -1.36 -0.26"}, "doubts": ["Some of these results are doubtful; see the notes after them."], "notes_on_the_results": {"doubts": ["It has a pose 0.63 eV lower in rev-vdW-DF2 that counts as broken, though its Si–I distance is only 3.14 Å, so its energy depends on where a bond is taken to end.", "In DFT 1 of its 3 starts didn't stay whole, and the lowest of those became SiBr3* + I*, so this minimum may be a high and short-lived one, whose energy is no guide to how strongly the face binds it."]}, "run_times": ["a search for a fragment's poses with the learned potential PET-MAD (53 atoms): 647 s on 16 vCPUs (Intel Xeon).", "relaxations with a learned potential, and not DFT (53 atoms): 20 s on one shared H100.", "rev-vdW-DF2 relaxation of a slab, 4 runs (48 to 53 atoms): 67 to 196 s each on 16 vCPUs (Intel Xeon).", "rev-vdW-DF2 single point on a slab, with a search for lower electronic states, 3 runs (48 to 53 atoms): 46 to 378 s each on 16 vCPUs (AMD EPYC, Intel Xeon).", "r²SCAN+rVV10 single point on a slab, with a search for lower electronic states, 2 runs (48 to 53 atoms): 94 to 152 s each on 16 vCPUs (AMD EPYC, Intel Xeon).", "optB88-vdW single point on a slab, with a search for lower electronic states, 2 runs (48 to 53 atoms): 35 to 55 s each on 16 vCPUs (AMD EPYC, Intel Xeon).", "RPBE single point on a slab, with a search for lower electronic states, 2 runs (48 to 53 atoms): 33 to 65 s each on 16 vCPUs (AMD EPYC, Intel Xeon).", "rev-vdW-DF2 force constants of an adsorbate by finite differences in the DFT code (53 atoms): 1,050 s on 16 vCPUs (Intel Xeon)."]}